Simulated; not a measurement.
{"formula": "Y3Ag", "space_group": "Pnma", "property": "relaxed structure and formation energy", "method": {"name": "r²SCAN", "program": "dft", "known_error": "On alloys and other crystals with few anions or none in our tests, it missed measured formation enthalpies by 0.05 eV per atom and volumes by 1.5% on average. Its competing phases and elements may have used any of our builds. Put on one zero, their energies agreed within 0.13 meV per atom in nine of ten, but about one magnetic run in fifty ended in another state."}, "notes": ["The hull is built from a list of measured and predicted phases of these elements, in the same method. Most of those were relaxed by a learned potential and then loosely by DFT, which in a few left the potential's cell as it was.", "In our tests the cohesive energies of 22 transition metals missed by 0.4 eV per atom on average, and a compound carries its elements' errors in proportion.", "The states at the Fermi level are averaged over about 0.1 eV.", "A label such as Y1 counts that element's sites, in the structure's order.", "The formation energy is relative to hcp Y (ferromagnetic in r²SCAN, unlike the real metal; the moments lower that metal by about 40 meV per Y atom) and fcc Ag."], "structure": {"cell": {"a": 6.992, "b": 9.898, "c": 6.729}, "sites": [["Y", "4c", 0.0109, 0.25, 0.1169], ["Y", "8d", 0.1997, 0.0547, 0.6994], ["Ag", "4c", 0.4235, 0.25, 0.963]], "relaxed_in": "r²SCAN", "before_relaxation": {"source": "a calculated one, made by putting other elements into a structure from the Materials Project or the Crystallography Open Database and relaxing it with the learned potential PET-OMat", "space_group": "Pnma", "cell": {"a": 6.936, "b": 9.95, "c": 6.693}, "sites": [["Y", "4c", 0.0044, 0.25, 0.1136], ["Y", "8d", 0.1938, 0.0491, 0.6928], ["Ag", "4c", 0.4142, 0.25, 0.956]]}}, "values": {"formation_energy_eV_per_atom": -0.133, "energy_above_hull_meV_per_atom": 33, "cohesive_energy_eV_per_atom": 3.94, "band_gap_eV": 0.0, "states_at_fermi_level_per_eV_per_atom": 0.64, "unenhanced_sommerfeld_coefficient_mJ_per_K2_per_mol_of_atoms": 1.51, "density_g_per_cm3": 5.34, "volume_Å3_per_atom": 29.1, "magnetic_order": "none", "dimensions_of_bonding": 3, "is_polar": false, "nearest_neighbours_Å": {"Y–Ag": 2.89}, "neighbours": {"Y1": "2 Ag at 2.89 and 3.07 Å (122° apart) and 8 Y at 3.58 to 3.67 Å", "Y2": "3 Ag (1 at 2.94, 1 at 3.05 and 1 at 3.52 Å, the nearest two 98° apart) and 8 Y at 3.56 to 3.67 Å", "Ag": "8 Y (6 at 2.89 to 3.07 and 2 at 3.52 Å)"}, "lowest_mixture_of_other_formulas": [{"formula": "Y2Ag", "space_group": "Pnma", "share_of_atoms": 0.75, "formation_energy_eV_per_atom": -0.221, "structure_is_by_analogy": true}, {"formula": "Y", "share_of_atoms": 0.25}], "energy_above_that_mixture_meV_per_atom": 33}, "notes_on_the_results": {"notes": ["DFT reaches this structure both by itself and after a learned potential has taken the relaxation's first steps. No distortion of lower symmetry was looked for, except any that an order of spins or orbitals brings, so the crystal may be unstable against one.", "Another structure of this formula, one from Alexandria in space group P4/mmm, lies 16 meV per atom above the crystal.", "No lower state came from starting with parallel or opposed spins."]}, "run_times": {"relaxation_and_ground_state": ["The learned potential PET-MAD, first guess at the structure, which DFT may not use (16 atoms): 12 s on 4 vCPUs (Intel Xeon).", "r²SCAN single point, 3 runs (16 atoms): from 26 s to 61 s (both of those: 24 k-points, spin-polarised) on 4 vCPUs, summing to 1.9 min.", "r²SCAN single point, 2 runs (16 atoms, 200 k-points): 15 s and 63 s (spin-polarised) on 16 vCPUs (AMD EPYC).", "r²SCAN relaxation, 4 runs (16 atoms): from 9 s (36 k-points, 6 steps) to 83 s (90 k-points, spin-polarised, 7 steps) on 16 vCPUs (AMD EPYC), summing to 2.1 min.", "r²SCAN single point, 3 runs (16 atoms, 96 k-points, light settings): 23 to 24 s each on 4 vCPUs (Intel Xeon), summing to 71 s.", "r²SCAN single point, 35 runs (spin-polarised, light settings): from 12 s to 1.9 min (both of those: 16 atoms, 96 k-points) on 16 vCPUs, summing to 20 min.", "r²SCAN single point with band energies (16 atoms, 96 k-points, bands at 116 k-points): 3 s on one H100 GPU.", "Together these used 6.5 vCPU-hours and 3 s of an H100."]}}